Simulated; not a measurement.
{"formula": "AgScSbS4", "space_group": "Imma", "property": "plasma frequency and Fermi velocity", "method": {"name": "r²SCAN", "program": "The DFT code and BoltzTraP2 26.3.1", "known_error": "In our tests on 28 metals, its plasma frequencies missed the measured ones by 13% in the median and were mostly too high, most of all in the magnets Fe and FeSn, at 1.7 and 2.6 times the measured."}, "notes": ["BoltzTraP2 interpolated the bands from 125 irreducible k-points. The sums over the Fermi surface are at 300 K, without spin–orbit coupling. The plasma frequency is Drude's, unscreened. All electrons are taken to have one mean free path λ, which isn't calculated. Correlations that make electrons heavier are left out."], "structure": {"cell": {"a": 7.579, "b": 7.683, "c": 10.898}, "sites": [["Ag", "4e", 0, 0.25, 0.6376], ["Sc", "4c", 0.25, 0.25, 0.25], ["Sb", "4a", 0, 0, 0], ["S", "8h", 0, 0.0217, 0.2385], ["S", "8i", 0.2423, 0.25, 0.0114]], "relaxed_in": "r²SCAN", "starting_structure": "a calculated one from the Alexandria database"}, "values": {"plasma_frequency_eV": 2.28, "rms_fermi_velocity_1e5_m_per_s": 3.86, "resistivity_times_mean_free_path_1e-16_ohm_m2": 38.0, "lowest_plasma_frequency_eV": 1.82, "highest_plasma_frequency_eV": 2.68, "resistivity_times_mean_free_path_along_best_axis_1e-16_ohm_m2": 30.9, "resistivity_times_mean_free_path_along_worst_axis_1e-16_ohm_m2": 49.7}, "ground_state": {"method": "r²SCAN", "program": "dft", "energy_above_hull_meV_per_atom": 23, "magnetic_order": "none"}, "notes_on_the_results": {"notes": ["The plasma frequency is 2.68 eV along c, 2.28 along b and 1.82 along a, with a root mean square of 2.28. On their own k-mesh, these sums have 0.30 states per eV and atom at the Fermi level.", "The resistivity times λ is 30.9 × 10⁻¹⁶ Ω m² along c, 37.9 along b and 49.7 along a, with a harmonic mean of 38.0."]}, "run_times": {"this_property": ["r²SCAN single point with band energies, 3 runs (14 atoms, 144 k-points): from 9 s (bands at 46 k-points) to 23 s (bands at 320 k-points) on 16 vCPUs (AMD EPYC), summing to 49 s.", "BoltzTraP2, band interpolation and Boltzmann transport, 2 runs (14 atoms, 3 bands): 2 s (46 irreducible k-points) and 3 s (125 irreducible k-points) on 4 vCPUs (AMD EPYC).", "Together these used 13 vCPU-minutes."]}}